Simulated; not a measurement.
{"what": "The least recoil energy that knocks Si(OH) off a surface, as in sputtering and in the ion step of plasma atomic layer etching", "surface": "a rearranged form of amorphous SiO₂ with OH", "kick": "It's given to the group Si(OH), led by its Si, along the outward normal. All its atoms get the same velocity, whereas a real collision usually hits one. Of a recoil of the Si alone, only 62% would be the motion of the group as a whole, so its threshold could be quite different.", "series": "Other records change the material, its ending, the modifier, its coverage, the kicked atoms or the angle.", "method": "Born–Oppenheimer molecular dynamics in plane-wave PAW DFT, with r²SCAN in VASP, a cutoff of 400 eV and no dipole correction. It has Γ alone, Gaussian smearing of 0.08 eV, whose free energy it follows, and the PAW files H, O and Si.", "search": "The kicked atoms are given one common velocity, and the rest start still, at 0 K. Velocity Verlet moves them on VASP's forces, with no thermostat and a time step that keeps each move under about 0.1 Å. As bonds stretch, the electrons are solved again from spin-polarised starts, and a lower state is taken. A trial near the threshold then goes back to about where that state became the lower. The energy that it still gains is added to the outward motion of the kicked atoms and their ligands. A trial ends once the leading atom has turned back, or has come clear, with whatever it carries, by 2.5 Å more than the covalent radii's sum and at least 4 Å, or by 0.8 Å less once it's over the whole slab and pulled by under 0.2 eV/Å. One that does neither in 1.6 ps or 700 steps, or that nears the slab's next image, counts as not leaving. One that is clear counts as leaving if it has energy to spare. That is its kinetic energy along the normal, less the binding that remains and the numerical drift of the total energy, of which a hot molecule, or one with atoms that weren't kicked, is charged only its rise's share. The binding comes from the slab and the fragment calculated apart, each neutral and as it stands. Kicks are tried until one that takes it off and one that doesn't lie within 6%. That assumes that a stronger kick never does less, which can fail where the atom runs into others or can take them with it. Where that seemed likely, a weaker kick was tried too.", "limits": "This is one site and one direction, and counts only the first flight. What leaves is taken to be neutral, and the electrons stay in their lowest state that was found. Their total spin is free to change, which a real flight may be too quick for, and would then cost more. There are no vibrations, which would spread the threshold, and no spin–orbit coupling, which would lower it for a heavy open-shell atom. It isn't the ion energy at which sputtering begins, since an ion passes on only part of its energy, and that has to be turned outwards.", "check_against_measurements": "Three thresholds in r²SCAN were checked against electron-beam damage. A threshold's largest part is the energy to free an atom, which was checked by 24 elements' cohesive energies, without zero-point or spin–orbit terms. In r²SCAN those are a mean of 0.36 eV (6%) off, and the differences between elements 0.51 eV (25%), of which 94% have the right sign. The three thresholds meet the marks that were set beforehand, and those differences miss theirs, of 20%. Neither check has a surface of this sort, so it's unchecked.", "slab": "H₁₂O₆₀Si₂₉, over 145 Å². The slab was cut from a glass that the learned potential PET-MAD-S 1.6 quenched from the melt, and that r²SCAN+rVV10 relaxed to zero stress. Its lower part is held, and the cut bonds there are capped with H or OH. That potential chose which silanols to condense, and annealed the top, and r²SCAN+rVV10 then chose among several forms. This is one patch of 1.5 nm² of one glass, whose sites differ from each other and from other patches'. It has strained small rings, and hollows about 5 Å deep. All that, and any count in its name, describes the surface as it was first made. A further search with nothing added, on learned potentials and then in DFT, found a rearranged form, which is the start here. Its energy against the first, in eV a cell, is -1.62 in r²SCAN+rVV10, -2.00 in RPBE and -1.62 in rev-vdW-DF2. Back bonds broken: 3 Si–O. New ones: 2 Si–O. A real surface needn't have this form. Its lattice is r²SCAN+rVV10's, from our DFT code. Its free atoms were relaxed in r²SCAN in VASP, to a largest force of 0.03 eV/Å.", "threshold_in_r²SCAN": {"eV": 25.0, "between_eV": [24.31, 25.65], "found": "as the middle of those two kicks, to within 2.7%", "the_Si_leaves_just_above_it_as": "Si(OH)", "ratio_to_the_frozen_removal_energy": 1.6, "note": "After a kick of 24.31 eV, SiO(OH) comes clear, but too slowly along the normal to get away. It then still has 1.5 eV of sideways motion, and wasn't followed further, so it might bounce off, and a kick under this threshold remove it in the end."}, "the_kicked_atoms": {"about": "In r²SCAN, before the kick. Bonds are judged by distance, up to 1.25 times the covalent radii's sum, but none is counted between a compound's cations, and only one for an H on a non-metal. Bader's charges scatter by about 0.1 e between like atoms.", "kicked_mass_Da": 45.1, "depth_of_the_Si_under_the_highest_atom_Å": 1.69, "bonds_to_the_rest_Å": {"Si–O": [1.62, 1.62, 1.64]}, "bonds_within_the_group_Å": {"Si–O": [1.62], "O–H": [0.96]}, "Bader_charges_e": {"the_kicked_Si": 3.22, "the_whole_group": 2.43, "mean_of_the_atoms_that_hold_it": {"O": -1.61}}, "the_slab's_gap_on_these_k_points_eV": 6.51}, "frozen_removal_energy": {"about": "The energy to take the kicked atoms far away with every atom frozen, theirs and the slab's, as single points on the r²SCAN structure. The slab and the free atoms are each neutral, and each the lowest that a few starting spins led to. The other methods start from r²SCAN's electronic states, and only rVV10 has long-range dispersion. Nothing relaxes, so it's more than a desorption energy.", "eV": {"r²SCAN": 15.64, "r²SCAN+rVV10": 15.79, "PBEsol": 15.79, "RPBE": 14.26, "HSE06": 15.56}, "the_methods": "agree that it costs energy", "spread_eV": 1.53, "spread_%_of_r²SCAN's": 9.8, "moments_in_r²SCAN_μB": {"free Si(OH)": 1, "the slab that is left": 3.0}}, "trials_in_r²SCAN": [{"kick_eV": 22.2, "outcome": "the Si turned back", "after_fs": 116, "steps_calculated": 87, "highest_rise_of_the_group's_centre_Å": 3.04, "gained_by_changes_of_spin_state_eV": 0.02, "drift_of_the_total_energy_%_of_the_kick": 0.9}, {"kick_eV": 24.31, "outcome": "SiO(OH) comes clear, but would fall back", "after_fs": 144, "steps_calculated": 110, "highest_rise_of_the_group's_centre_Å": 4.11, "kinetic_energy_along_the_normal_eV": 0.16, "binding_that_remains_eV": 0.21, "spare_eV": -0.08, "gained_by_changes_of_spin_state_eV": 0.01, "drift_of_the_total_energy_%_of_the_kick": 0.3}, {"kick_eV": 25.65, "outcome": "Si(OH) leaves", "after_fs": 88, "steps_calculated": 83, "highest_rise_of_the_group's_centre_Å": 4.81, "kinetic_energy_along_the_normal_eV": 3.12, "binding_that_remains_eV": 0.57, "spare_eV": 2.34, "gained_by_changes_of_spin_state_eV": 0.04, "drift_of_the_total_energy_%_of_the_kick": 1.2}, {"kick_eV": 27.75, "outcome": "Si(OH) leaves", "after_fs": 75, "steps_calculated": 75, "highest_rise_of_the_group's_centre_Å": 5.02, "kinetic_energy_along_the_normal_eV": 6.48, "binding_that_remains_eV": 0.4, "spare_eV": 5.9, "gained_by_changes_of_spin_state_eV": 0.02, "drift_of_the_total_energy_%_of_the_kick": 0.9}], "the_slowest_flight_that_left": {"about": "In r²SCAN, after the kick of 25.65 eV. The rise, the kinetic energy and the pull are along the normal, for the centre of mass of the kicked atoms with any ligands that hung on them, less any that have broken away. Their moment is that within the PAW spheres, which hold only part of it.", "columns": ["fs", "rise_Å", "kinetic_energy_eV", "the_cell's_potential_energy_eV", "pull_back_eV_per_Å", "moment_μB"], "rows": [[5.13, 0.53, 22.66, 2.92, 9.7, 0.0], [10.38, 1.01, 17.26, 7.54, 11.83, 0.0], [17.06, 1.54, 12.28, 11.34, 6.98, 0.33], [24.55, 2.04, 9.01, 13.9, 6.22, 0.37], [33.16, 2.53, 6.53, 15.98, 3.53, 0.14], [43.54, 3.05, 5.13, 17.04, 2.31, 0.01], [55.2, 3.56, 4.12, 16.11, 1.42, 0.01], [66.03, 4.0, 3.62, 17.97, 0.99, 0.0], [80.16, 4.54, 3.2, 18.97, 0.38, 0.19]], "hardest_pull_eV_per_Å": 11.83, "at_a_rise_of_Å": 1.01, "as_Si(OH)_comes_clear": {"angle_from_the_normal_deg": 31, "kinetic_energy_of_its_sideways_motion_eV": 1.1, "kinetic_energy_of_its_rotation_and_vibration_eV": 0.6, "kinetic_energy_of_the_slab_eV": 2.32, "largest_move_of_an_atom_of_the_slab_Å": 1.41}}, "tests_of_the_method": {"The frozen removal energy in r²SCAN on a shifted 2×2 mesh": {"eV": 15.64, "difference_eV": 0.0, "difference_%": 0.0}, "The frozen removal energy in r²SCAN with harder or semicore PAW files at 600 eV": {"eV": 15.57, "difference_eV": -0.07, "difference_%": -0.4}}, "structure": {"about": "In Å, with atoms counted from 0.", "cell": [[12.048, 0.0, 0.0], [-0.184, 12.041, 0.0], [0.0, 0.0, 25.2]], "symbols": ["O", "Si", "Si", "Si", "O", "Si", "O", "O", "O", "O", "O", "O", "O", "O", "O", "O", "Si", "Si", "Si", "Si", "Si", "O", "O", "O", "O", "O", "H", "H", "O", "O", "H", "H", "H", "H", "Si", "Si", "O", "O", "O", "O", "O", "Si", "O", "O", "O", "O", "Si", "Si", "O", "Si", "Si", "O", "O", "O", "Si", "O", "O", "Si", "O", "O", "Si", "O", "Si", "Si", "Si", "O", "Si", "O", "O", "O", "O", "O", "H", "O", "O", "H", "O", "H", "O", "O", "Si", "O", "O", "Si", "Si", "O", "O", "Si", "O", "Si", "Si", "O", "O", "O", "O", "H", "H", "O", "O", "H", "O"], "positions": [[8.161, 3.645, 3.092], [6.606, 3.958, 3.436], [6.571, 8.685, 3.449], [0.771, 0.764, 3.654], [7.192, 10.182, 3.744], [9.444, 3.98, 4.027], [5.076, 8.57, 4.086], [7.549, 7.546, 4.092], [5.941, 2.668, 4.148], [2.237, 0.405, 4.21], [6.488, 5.182, 4.481], [9.145, 0.083, 4.704], [11.695, 0.874, 4.784], [9.067, 5.368, 4.81], [3.884, 10.753, 4.875], [9.703, 2.679, 4.951], [7.654, 6.183, 4.968], [7.948, 10.878, 5.0], [10.2, 1.178, 5.301], [4.285, 9.267, 5.312], [3.326, 0.06, 5.346], [8.806, 9.659, 5.647], [2.968, 8.441, 5.835], [6.863, 11.426, 6.101], [5.329, 9.28, 6.562], [2.308, 11.819, 6.685], [5.891, 4.253, 2.189], [6.495, 8.504, 2.0], [0.771, 2.226, 2.933], [0.269, 11.59, 2.618], [10.634, 4.226, 3.212], [2.94, 4.14, 3.884], [1.397, 2.37, 2.221], [11.44, 11.547, 2.236], [2.838, 4.259, 5.332], [5.25, 2.552, 5.595], [4.427, 1.181, 5.623], [2.692, 5.837, 5.59], [4.24, 3.75, 5.96], [1.638, 3.428, 6.064], [7.47, 6.446, 6.534], [2.988, 7.021, 6.621], [6.451, 2.625, 6.633], [10.242, 1.146, 6.939], [4.473, 6.906, 7.281], [11.49, 3.356, 7.556], [1.057, 3.207, 7.571], [7.003, 11.562, 7.72], [8.807, 3.273, 7.67], [10.196, 2.462, 7.91], [7.376, 2.547, 7.915], [1.879, 6.963, 7.781], [7.714, 0.981, 8.177], [8.122, 10.458, 8.106], [2.08, 0.229, 8.182], [1.452, 1.738, 8.133], [0.835, 11.173, 8.734], [11.448, 10.44, 9.0], [5.598, 11.388, 8.502], [3.216, 12.342, 9.127], [1.429, 5.95, 8.959], [11.942, 6.347, 9.292], [4.663, 11.926, 9.729], [9.528, 2.719, 10.865], [2.034, 7.299, 11.504], [5.57, 1.111, 10.502], [11.432, 7.494, 10.338], [2.315, 6.232, 10.295], [2.743, 8.721, 11.174], [11.536, 8.975, 9.698], [1.616, 4.403, 8.521], [10.465, 2.359, 12.127], [10.645, 1.436, 12.332], [4.46, 10.721, 10.797], [2.714, 6.796, 12.887], [2.558, 5.898, 13.195], [10.57, 11.346, 10.011], [10.368, 12.261, 9.755], [8.039, 2.091, 11.045], [10.207, 2.069, 9.5], [9.229, 9.617, 7.243], [10.699, 10.211, 7.556], [9.182, 8.077, 7.729], [5.215, 8.247, 7.844], [7.938, 7.067, 7.936], [6.652, 7.896, 8.474], [4.304, 8.837, 9.035], [4.212, 9.132, 10.622], [9.959, 7.009, 10.807], [8.878, 5.816, 10.528], [6.489, 2.438, 10.647], [7.601, 5.96, 11.534], [5.32, 8.238, 11.435], [5.816, 3.429, 11.723], [8.368, 5.946, 8.995], [6.276, 4.275, 11.849], [7.025, 6.732, 11.407], [6.597, 3.164, 9.185], [9.49, 4.337, 10.756], [4.995, 7.885, 12.274], [0.423, 7.482, 11.601]], "held_atoms": [0, 1, 2, 3, 4, 5, 6, 7, 8, 9, 10, 11, 12, 13, 14, 15, 16, 17, 18, 19, 20, 21, 22, 23, 24, 25, 26, 27, 28, 29, 30, 31, 32, 33], "kicked_atoms": [64, 74, 75], "direction_of_the_kick": [0, 0, 1], "moves_of_over_0.2_Å_by_the_end_of_the_trial_at_25.65_eV": {"O 51": [0.04, -0.05, 0.21], "Si 57": [0.14, -0.17, 0.3], "O 58": [0.02, -0.22, 0.13], "Si 60": [0.27, -0.07, 0.26], "O 61": [0.58, 0.13, 0.82], "Si 64": [-0.71, 0.91, 4.64], "Si 66": [0.22, 0.06, 0.64], "O 67": [0.52, -0.5, 0.14], "O 68": [0.88, -0.15, 1.06], "O 69": [0.38, 0.08, 0.69], "H 72": [0.18, 0.01, -0.16], "O 73": [-0.26, -0.07, 0.02], "O 74": [-1.81, 0.92, 5.07], "H 75": [-1.11, 2.23, 5.47], "H 77": [-0.09, -0.25, -0.07], "O 81": [0.1, -0.32, 0.34], "O 86": [-0.12, -0.37, 0.32], "Si 87": [0.2, -0.12, 0.31], "O 88": [0.2, -0.02, 0.31], "O 92": [0.56, 0.06, -0.06], "O 94": [0.14, 0.19, 0.11], "H 99": [1.26, 0.64, -0.04], "O 100": [-0.21, 0.06, 1.19]}}, "run_times": ["r²SCAN relaxation in VASP (101 atoms): 493 s on 32 vCPUs (AMD EPYC).", "single point in VASP (r²SCAN), 9 runs (97 to 101 atoms): 56 to 1,023 s each on 32 vCPUs (AMD EPYC, Intel Xeon).", "single points of a free atom or molecule in VASP, in several spin states (r²SCAN), 5 runs (3 to 4 atoms): 37 to 107 s each on 16 vCPUs (AMD EPYC, Intel Xeon).", "a leg of a r²SCAN trajectory in VASP, 13 runs (101 atoms): 1,396 to 4,770 s each on 32 vCPUs (AMD EPYC, Intel Xeon).", "single points in VASP (r²SCAN, r²SCAN+rVV10, PBEsol, RPBE), 2 runs (98 to 101 atoms): 89 to 450 s each on 32 vCPUs (AMD EPYC).", "single points of a free atom or molecule in VASP, in several spin states (r²SCAN, r²SCAN+rVV10, PBEsol, RPBE) (3 atoms): 64 s on 16 vCPUs (AMD EPYC).", "r²SCAN single point in VASP, with Bader's charges by critic2 (101 atoms): 89 s on 32 vCPUs (AMD EPYC).", "single points in VASP (r²SCAN, HSE06), 2 runs (98 to 101 atoms): 323 to 770 s each on 32 vCPUs (AMD EPYC).", "single points of a free atom or molecule in VASP, in several spin states (r²SCAN, HSE06) (3 atoms): 106 s on 16 vCPUs (Intel Xeon)."]}